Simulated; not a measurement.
{"formula": "Sc2MnSnC", "space_group": "P4/mmm", "property": "magnetocrystalline anisotropy and orbital moments", "method": {"name": "r²SCAN with spin–orbit coupling, in the projected form, by second variation, summed by tetrahedra", "program": "dft", "known_error": "On 20 ferromagnetic metals in our tests, given their measured structures and orders, it had the measured easy direction for 16 and the anisotropy constant within a factor of two for 10, but another order can reverse its sign. r²SCAN has no unique form for spins that can tilt. On 60 random magnets with small cells, in the DFT code but with smearing, older PAW data and coarser k-meshes, the spin–orbit part in its multicollinear form, which we trust less, differed from the projected form's by a median of 21%, and had the other sign for 6. In the projected form, second variation came within 10% of self-consistent runs for 56 of the 58 of those that had both."}, "notes": ["The anisotropy is for 0 K, and includes the dipolar energy. We haven't tested the orbital moments against measurements.", "The remaining notes are on the crystal's structure and ground state.", "r²SCAN can give a metal moments that are too large, or that the real one lacks, and can choose the wrong order."], "caution": "The crystal's structure or ground state is in some doubt; see the notes after the results.", "values": {"anisotropy_constant_MJ_per_m3": 0.29, "anisotropy_energy_meV_per_magnetic_atom": 0.15, "easy_axis": "c", "hard_axis": "b", "direction_is_clear_of_the_k_point_error": true, "orbital_moments_μB": {"spins along c": {"Mn": 0.021}, "spins along a": {"Mn": 0.009}}}, "structure": {"cell": {"a": 4.568, "c": 4.097}, "sites": [["Sc", "2e", 0, 0.5, 0.5], ["Mn", "1a", 0, 0, 0], ["Sn", "1c", 0.5, 0.5, 0], ["C", "1b", 0, 0, 0.5]], "relaxed_in": "r²SCAN", "starting_structure": "a calculated one from the Alexandria database"}, "ground_state": {"method": "r²SCAN", "program": "dft", "energy_above_hull_meV_per_atom": 0, "magnetic_order": "antiferromagnetic"}, "notes_on_the_results": {"notes": ["In the calculated order, spins are opposed in all of the Mn–Mn pairs at 4.10 Å and in half at 4.57 Å. The real crystal's pattern can be another.", "Spin–orbit coupling is added to the collinear state by second variation. In r²SCAN the spin moments within atomic spheres are Mn ±3.35 μB.", "The easiest direction is c. Spins along a cost 0.153 meV per magnetic atom more, and along b, the hardest, 0.185. The barrier between the first two is K = 0.286 MJ/m³, to within about 0.009 from the k-points and how they are summed. The order has less symmetry than the crystal, and this is for the domain whose spins are reversed by the shortest step along b and kept by that along a.", "In meV per magnetic atom, the energy along a less that along c is made of +0.186 from spin–orbit coupling in second variation with smearing, +0.001 from removing the smearing and −0.035 from the dipolar fields between the atoms (without a sample's shape). Half the change in each element's spin–orbit energy is Sc +0.022, Mn −0.002, Sn +0.169, C +0.000. That splits what two elements cause together equally between them, and would add up to the first part if second order were exact.", "Orbital moments are means over a site's atoms, projected on orthogonalised (Löwdin) atomic orbitals, in second variation, and positive where parallel to the atom's spin.", "The dipolar part is summed over the spin density of the run without spin–orbit coupling. It leaves out each atom's field on itself, taking an atom to be all the points that lie nearest to it. With touching spheres as the atoms, it would be −0.060 meV per magnetic atom, in place of −0.035.", "In its projected form, r²SCAN sees the spin density only along the direction that is being tested, so a tilt of the spins away from that direction has no exchange field.", "The finest k-mesh has 1,728 points. The directions' energies are summed on it by tetrahedra, which have no smearing but converge more slowly with the k-mesh. The density, the spin and orbital moments and the elements' shares have a Gaussian smearing of 0.1 eV. The PAW data and the cutoff, of 528 eV, are the defaults of the DFT code.", "The remaining notes are on the crystal's structure and ground state.", "In its magnetic order, a distortion strains the crystal by up to 0.3%, which is averaged out in the structure that is given."]}, "run_times": {"this_property": ["r²SCAN single point (10 atoms, 216 k-points, spin-polarised): 70 s on 4 vCPUs (Intel Xeon).", "NumPy and SciPy, dipolar sum over the spin density: 18 s on 4 vCPUs (Intel Xeon).", "r²SCAN single point with force-theorem magnetic anisotropy, continued from the converged state (10 atoms, 216 k-points, 1,728-point k-mesh for the non-self-consistent bands, spin-polarised): 14 min on 4 vCPUs (Intel Xeon).", "Together these used 60 vCPU-minutes."]}}